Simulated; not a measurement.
{"formula": "CaNb2O4", "space_group": "Pbcm", "property": "point defect", "of": {"defect": "Cl on O's site", "site": ["O", "4d", 0.4941, 0.6402, 0.25]}, "method": {"name": "DD-RSH-CAM supercell at one k-point, with the atoms relaxed from where r²SCAN left them after a search in PBEsol, and corrected for its size, with r²SCAN's changes of energy in a larger supercell of 224 atoms", "program": "VASP 6.6.1, with our DFT code for the band gap and the permittivities, and pydefect 0.10.1 for the correction", "known_error": "Seventeen donors' levels were 0.19 eV from measured ones on average, but the six deeper than 0.1 eV were 0.4 off and the worst 1.7; those tests had no larger supercell and no relaxation in the hybrid."}, "notes": ["The study in r²SCAN has these doubts. A charge more negative than −1 would be unusual for this defect, and isn't counted. Its last electrons may be trapped on the host's atoms beside it. Whether a charge more negative than −1 is stable isn't known, since that turns on an energy that this method can't give. The hybrid started only from its structures, so a level beside a charge of −2 isn't settled here either.", "Only the nearest neighbours are listed, so longer bonds may be left out. An element's sites are numbered in the order in which the structure lists them.", "The remaining notes are on the crystal's structure and ground state.", "The gap in r²SCAN is typically 20 to 30% too narrow, by our tests."], "caution": "Some of these results are doubtful; see the notes after them.", "structure": {"cell": {"a": 5.058, "b": 11.898, "c": 5.844}, "sites": [["Ca", "4d", 0.1915, 0.0037, 0.25], ["Nb", "4c", 0.3439, 0.25, 0], ["Nb", "4d", 0.1597, 0.7464, 0.25], ["O", "4d", 0.4861, 0.8565, 0.25], ["O", "4d", 0.4941, 0.6402, 0.25], ["O", "8e", 0.0074, 0.1379, 0.5043]], "relaxed_in": "r²SCAN", "starting_structure": "a measured one from the Crystallography Open Database"}, "values": {"host_band_gap_eV": 2.25, "stable_charges": [1, -1], "further_charges_may_be_stable": true, "transition_levels": [{"charges": "+1/-1", "above_valence_band_eV": 1.08, "below_conduction_band_eV": 1.17}]}, "ground_state": {"method": "r²SCAN", "program": "our DFT code", "energy_above_hull_meV_per_atom": 0, "magnetic_order": "none"}, "notes_on_the_results": {"notes": ["Charges from +1 to −3 were calculated, in a supercell of 112 atoms whose images lie 11.7 Å apart. There, at one mean-value k-point, away from Γ, VASP relaxed 52 defect structures with PBEsol, and then, with r²SCAN, the best at each charge that the defect held. A relaxation stops, often at its first step in the second functional, once it is predicted to gain under 4 meV more in the first or 8 meV in the second, and that gain is counted. One that runs out of steps may have up to 50 meV left. The size correction (after Kumagai and Oba) uses a static permittivity of 7.8 to 14.0 by axis. Each of three sites of O had its own search through the charges. The numbers here are for the site O2, on which the defect costs least in PBEsol at a charge of +1.", "VASP then relaxed the perfect cell and six of the defect's structures in DD-RSH-CAM, on the same lattice. The perfect cell's atoms moved by up to 0.03 Å, which gained 0.41 eV, and the defect's structures were given the same moves beforehand. The valence-band top is the perfect cell's highest level, moved by r²SCAN's step from its k-point to the true top. The gap of 2.25 eV is DD-RSH-CAM's by our DFT code on r²SCAN's structure, less the 0.02 eV by which relaxing narrowed it at the cell's k-point. DD-RSH-CAM's share of exact exchange falls from 100% at short range to 13% at long range, which is the inverse of the crystal's electronic permittivity, and is half way between at 0.3 Å. Where a band edge is made of d levels whose shell isn't full, DD-RSH-CAM's gap can be far too wide: by 1 to 3 eV in the monoxides from MnO to NiO (Liu et al., 2020, J. Phys.: Condens. Matter 32, 015502). In our tests it is 0.7 eV too wide in TiO₂, whose shell is empty, and in LiCoO₂, whose cobalt has no moment, it is 6.5 eV where HSE06 gives 4.2.", "With r²SCAN, VASP also relaxed the states that are stable or nearly so in a larger supercell, of 224 atoms whose images lie 15.5 Å apart, and corrected them likewise. That changed their energies by −0.02 eV at +1, +0.01 eV at 0, −0.02 eV at −1, −0.05 eV at −2 and −0.04 eV at −3. DD-RSH-CAM wasn't run in that cell, and its energies at those charges are given the same changes.", "As the Fermi level rises through the gap, the defect's charge seems to go from +1 to −1, then −2. (+1/−1) lies 1.08 eV above the valence-band top and 1.17 eV below the conduction-band bottom. It takes more than one electron at once, but there the charge 0 lies 0.02 eV higher, so near that a negative U isn't shown. (−1/−2) isn't settled, and came out 1.93 eV above the valence-band top and 0.32 eV below the conduction-band bottom.", "Counting from the valence-band top, the study from r²SCAN's energies, in HSE06's gap of 2.1 eV, has (+1/0) unsettled at 0.85 eV; (0/−1) at 1.06 eV; (−1/−2) at 1.86 eV. That puts (0/−1) 1.03 eV and (−1/−2) 0.23 eV below HSE06's conduction-band bottom. That study's energy at a charge of 0 isn't plain r²SCAN's, whose self-interaction tends to spread a carrier. The trapped hole's energy is taken from its orbital, as calculated in the same structure without that carrier. Not all of that study's levels are settled.", "At a charge of +1, it has 3 Nb at 2.44 to 2.57 Å, 1 Ca at 2.57 Å and 3 O at 2.88 Å, where O had 3 Nb at 2.10 Å, 1 Ca at 2.28 Å and 3 O at 2.53 to 2.95 Å (of which 1 O is now 3.07 Å away), and lies 0.6 Å off the site. At a charge of −1, it has 1 Nb at 2.54 Å, 3 O at 2.54 to 2.68 Å and 4 Ca at 2.60 to 3.00 Å, where O had 3 Nb at 2.10 Å, 1 Ca at 2.28 Å and 1 O at 2.53 Å (of which 2 Nb are now 3.31 Å away and 1 O is now 3.80 Å away), and lies 1.4 Å off the site. At a charge of −2, with one unpaired electron and 59% of the atoms' spin on two Nb, it has 4 O at 2.52 to 3.07 Å, 1 Nb at 2.53 Å and 4 Ca at 2.58 to 2.97 Å, where O had 3 Nb at 2.10 Å, 1 Ca at 2.28 Å and 1 O at 2.53 Å (of which 2 Nb are now 3.37 Å away and 1 O is now 3.86 Å away), and lies 1.5 Å off the site.", "The defect's own relaxation in DD-RSH-CAM gained 0.02 eV at +1, 0.01 eV at 0, 0.02 eV at −1, 0.03 eV at −2 and 0.09 eV at −3. With self-interaction taken out, the study in r²SCAN traps a hole 1.06 eV from the valence-band top, at a charge of 0. Methods can differ by half an eV or more on such a carrier, even on one structure.", "The following capture's numbers are only for information, and aren't settled, since one of its two states isn't counted as stable. At a charge of +1 the defect can capture an electron from the conduction-band bottom, which frees 1.15 eV. The atoms then move, by 3.6 amu^½ Å in mass-weighted distance, and give 0.46 eV to phonons, so the emission peaks at 0.69 eV. Of that relaxation, 0.07 eV is the correction for the cell's size, mostly for the ions' polarisation beyond it. The motion and its forces are only those within the cell. By the forces that set off that motion, the phonons' mean energy is 38 meV, and so the Huang–Rhys factor is 12. That makes the band 0.31 eV wide at half its height in the cold, and 0.40 eV at 300 K. The two states' parabolas cross 0.25 eV up, which is the classical barrier to capture without light. Any error in DD-RSH-CAM's gap passes into these energies. This capture is at the level (+1/0), 1.10 eV above the valence-band top and 1.15 eV below the conduction-band bottom. That isn't among the levels above, since the state at a charge of 0 misses being stable by 0.02 eV where it comes nearest. In that state, with one unpaired electron and 66% of the atoms' spin on two Nb, it has 3 Nb at 2.49 to 3.03 Å, 2 Ca at 2.59 to 2.98 Å and 3 O at 2.64 to 2.74 Å, where O had 3 Nb at 2.10 Å, 1 Ca at 2.28 Å and 1 O at 2.53 Å (of which 1 O is now 3.50 Å away), and lies 1.1 Å off the site.", "The levels on the other sites are only for information, and are from r²SCAN's energies in the first supercell, counted from HSE06's valence-band top. On O1 it costs 0.08 eV more in mid-gap, and has (+1/0) at 0.85 eV; (0/−1) at 1.27 eV; (−1/−2) at 1.99 eV, though not all of that is settled. On O3 it costs 0.60 eV more in mid-gap, and has (+1/0) at 1.01 eV; (0/−1) at 1.49 eV."]}, "run_times": {"this_property": ["Our DFT code, r²SCAN DFPT permittivity and Born charges with their ground state (28 atoms, 48 k-points, further k-points of its own for the field's response): 52 s on 16 vCPUs (AMD EPYC).", "Our DFT code, RPA@r²SCAN dielectric matrix at one q-point with its ground state (28 atoms, 2 k-points, 1,467 empty bands, 150 eV screening cutoff): 49 s on 16 vCPUs (AMD EPYC).", "Our DFT code, DD-RSH-CAM single point (28 atoms, 24 k-points): 2.1 min on 16 vCPUs (AMD EPYC).", "Our DFT code, DD-RSH-CAM's screened stand-in single point with band energies (28 atoms, 24 k-points, bands at 6 k-points): 3.9 min on 16 vCPUs (AMD EPYC).", "Our DFT code, r²SCAN single point (28 atoms, 24 k-points): 13 s on 4 vCPUs (AMD EPYC).", "Our DFT code, HSE06 single point with band energies (28 atoms, 24 k-points, bands at 6 k-points): 2.9 min on 16 vCPUs (AMD EPYC).", "Our DFT code, r²SCAN single point with band energies (28 atoms, 64 k-points, bands at 4 k-points): 30 s on 4 vCPUs (AMD EPYC).", "Our DFT code, r²SCAN DFPT Γ-point phonons, permittivity and Born charges with their ground state (28 atoms, 48 k-points, further k-points of its own for the field's response): 2.2 min on 16 vCPUs (AMD EPYC).", "pydefect, finite-size charge corrections, 87 runs: 1 to 7 s each on 4 vCPUs, summing to 4.1 min.", "Its runs, timed or not, include those on the perfect crystal, and the semilocal search for the defect's structures."]}}